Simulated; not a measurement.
{"formula": "Cu2ZnSiS4", "space_group": "Pc", "property": "surface energy and band edges", "of": {"face": "(1 0 0)", "terminations": ["Cu, with S at 0.74 Å beneath it as cut", "S, with Zn at 0.54 Å beneath it as cut"]}, "method": {"name": "r²SCAN on a slab", "program": "dft"}, "notes": ["The cut breaks 9.8 Cu–S (2.28 to 2.33 Å) and 3.3 Zn–S (2.32 Å) bonds per nm², for the two new faces together.", "The slab's two sides differ, so its energy and stress are their means, and any pair of numbers is in the order of the terminations.", "The slab is bare and stoichiometric. A learned potential (PET-OMat) chose its cut.", "The remaining notes are on the crystal's structure and ground state.", "r²SCAN puts Cu's and Ag's filled d levels too high, so such a compound's gap is typically 0.6 to 1.1 eV too narrow, and can close."], "caution": "Some of these results are doubtful; see the notes after them.", "values": {"mean_surface_energy_J_per_m2": null, "ionisation_energy_eV": null, "electron_affinity_eV": null}, "structure": {"cell": {"a": 6.112, "b": 6.368, "c": 9.575, "beta": 129.64}, "sites": [["Cu", "2a", 0, 0.1542, 0], ["Cu", "2a", 0.2458, 0.329, 0.7508], ["Zn", "2a", 0.747, 0.3254, 0.2467], ["Si", "2a", 0.5033, 0.1732, 0.499], ["S", "2a", 0.1566, 0.175, 0.5034], ["S", "2a", 0.3762, 0.3297, 0.2586], ["S", "2a", 0.6209, 0.1424, 0.9947], ["S", "2a", 0.8625, 0.3263, 0.7397]], "relaxed_in": "r²SCAN", "starting_structure": "a calculated one from the Materials Project", "slab": {"atoms": 80, "thickness_A": 23.5, "surface_cell": {"a": 6.37, "b": 9.57, "gamma": 90.0}}}, "ground_state": {"method": "r²SCAN", "program": "dft", "energy_above_hull_meV_per_atom": 0, "magnetic_order": "none"}, "notes_on_the_results": {"notes": ["As cut, the slab has an electric field inside, from a polar cut or from charge that passes between its sides, and it wasn't relaxed. Another termination of this face needn't have one. Such a field tilts a slab's levels, and makes its energy depend on its thickness. So its figures are unreliable, and none is given as a value."], "on_the_method": {"known_error": "None applies, since it gives no value."}}, "run_times": {"this_property": ["The learned potential PET-OMat, first guess at the structure, which DFT may not use (16 atoms): 9 s on 4 vCPUs (AMD EPYC).", "The learned potential PET-OMat, screening and relaxations of candidate slabs, 5 runs (at most 128 atoms): from 43 s (1 face) to 6.3 min (16 faces) on 16 vCPUs (AMD EPYC), summing to 11 min.", "r²SCAN relaxation in a fixed cell (32 atoms, 9 k-points, cell with vacuum, 5 steps): 57 s on 4 vCPUs (Intel Xeon 6975P-C).", "r²SCAN relaxation in a fixed cell (48 atoms, 9 k-points, cell with vacuum, 4 steps): 41 s on 16 vCPUs (Intel Xeon).", "r²SCAN single point, 7 runs: from 22 s (32 atoms, 4 k-points, cell with vacuum) to 39 s (32 atoms, 12 k-points, cell with vacuum) on 4 vCPUs, summing to 3.1 min.", "r²SCAN single point, 17 runs: from 28 s (48 atoms, 16 k-points, cell with vacuum) to 11 min (144 atoms, 27 k-points, cell with vacuum) on 16 vCPUs (AMD EPYC), summing to 46 min.", "r²SCAN single point with band energies (48 atoms, 12 k-points, bands at 20 k-points, cell with vacuum): 66 s on 16 vCPUs (AMD EPYC).", "r²SCAN single point with band energies (16 atoms, 36 k-points, bands at 1 k-point): 15 s on 4 vCPUs (AMD EPYC).", "HSE06 single point with band energies (16 atoms, 36 k-points, bands at 3 k-points): 45 s on 16 vCPUs (AMD EPYC).", "HSE06 single point (32 atoms, 4 k-points, cell with vacuum): 4.2 min on 16 vCPUs (AMD EPYC).", "Together these used 17 vCPU-hours.", "These runs were for 7 cuts of its faces together."]}}